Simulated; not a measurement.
{"title": "Cd dissolved in Ni₃Si", "series": ["Cd in silicides, between the sites", "Cd in silicides, on a metal's site", "Cd in silicides, on a non-metal's site", "Guests in Ni₃Si, between the sites", "Guests in Ni₃Si, on the Ni site", "Guests in Ni₃Si, on the Si site"], "method": "Plane-wave PAW DFT in our DFT code, in a neutral periodic cell of the ideal crystal, of fixed size, at 0 K, with no zero-point energy or spin–orbit coupling. The learned potential PET-MAD-S 1.6 proposed starting structures, and gives none of the values. r²SCAN relaxed them with quicker settings: a 2×2×2 k-mesh, a smearing of 0.2 eV, coarser grids, larger cores for a host's late metals, and plane waves that fade out around 390 eV. r²SCAN's energies are single points at those structures, on a 7×7×7 mesh (interpolated from a coarser one) with that cutoff at 510 eV and a search for lower electronic and magnetic states, and are extrapolated from a smearing of 0.1 eV to none. PBEsol, RPBE and optB86b-vdW gave single points on the coarse mesh, with spin only where r²SCAN has moments and with those structures stretched to each one's own lattice, and take r²SCAN's correction for the mesh.", "definitions": "A solution energy is that of putting one guest atom in the crystal, and is positive where that costs energy. The guest comes from hexagonal close-packed Cd. A removed host atom goes to a reservoir at either of two limits. Each is where the host meets that pure element (face-centred cubic Ni; diamond-cubic Si) or, if that comes first, where the other element's vacancies cost nothing. Each method has its own limits, which are named as in r²SCAN. These are outer bounds, which ignore antisites, the host's other compounds and any that the guest would form. A relaxation volume is by how much the defect would swell a free crystal, from the cell's pressure. The strain energy is roughly what that swelling would take off the solution energy, and hasn't been taken off. A route's highest saddle includes the making of any vacancy, and so is its activation energy in equilibrium, along its easiest direction. Routes and sites that aren't listed aren't compared, and may be lower.", "known_errors": "These solution energies haven't been checked against measurements. Interstitials' barriers in compounds haven't been checked against measurements. In compounds, activation energies were on average 51% off the measured ones, and 9 of 10 were too high. That misses our mark for the values. In tests, a final mesh 1.6 times as dense moved 9 solution energies by 0.03 eV on average (0.9% of their size, and 0.06 eV at most). Cells of twice the size moved 15 solution energies by 0.05 eV on average (1.4% of their size, and 0.19 eV at most). VASP in our DFT code's place moved 9 solution energies by 0.01 eV on average (0.3% of their size, and 0.03 eV at most).", "doubts": ["Some of these results are doubtful; see the notes after them."], "host": {"name": "Ni₃Si", "structure": "Cu₃Au type", "space_group": "Pm-3m (221)", "r²SCAN lattice constants, Å": [3.464, 3.464, 3.464], "r²SCAN bulk modulus, GPa": 240, "supercell": "108 sites, at least 10.39 Å from their images", "formation energy, eV per atom": {"r²SCAN": -0.43, "PBEsol": -0.53, "RPBE": -0.43, "optB86b-vdW": -0.45}, "r²SCAN mean Bader charges, e": {"Ni": -0.16, "Si": 0.47}, "r²SCAN chemical potentials, in eV from the pure elements'": {"Ni-rich": {"Ni": 0.0, "Si": -1.74}, "Si-rich": {"Ni": -0.58, "Si": 0.0}}}, "sites": {"on the Ni site": {"solution energy, eV": {"against pure Ni": {"r²SCAN": 2.17, "PBEsol": 2.05, "RPBE": 2.04, "optB86b-vdW": 1.96}, "Ni-rich": {"r²SCAN": 2.17, "PBEsol": 2.05, "RPBE": 2.04, "optB86b-vdW": 1.96}, "Si-rich": {"r²SCAN": 1.59, "PBEsol": 1.34, "RPBE": 1.47, "optB86b-vdW": 1.36}}, "agreement": "r²SCAN, PBEsol, RPBE and optB86b-vdW put its value against pure Ni from 1.96 to 2.17 eV, a spread of 10% of r²SCAN's value.", "in r²SCAN": {"guest's nearest atoms' distances, Å": {"Ni": [2.51, 2.52, 2.52, 2.52, 2.52, 2.52, 2.52, 2.52], "Si": [2.64, 2.64, 2.64, 2.64]}, "guest's Bader charge, e": 0.16, "guest's Bader volume, Å³": 13.1, "guest's moment, μB": 0.0, "relaxation volume, Å³": 9.8, "those distances in the perfect crystal, Å": {"Si": [2.45, 2.45, 2.45, 2.45], "Ni": [2.45, 2.45, 2.45, 2.45, 2.45, 2.45, 2.45, 2.45]}, "guest's distance from the site, Å": 0.0, "largest move of a host atom, Å": 0.19, "strain energy of the fixed cell, eV": 0.06, "atoms around the guest (x y z from it, Å)": "Ni -1.77 0.00 1.78; Ni 0.00 -1.77 -1.78; Ni 0.00 1.77 1.78; Ni 0.00 -1.77 1.78; Ni -1.77 0.00 -1.78; Ni 0.00 1.77 -1.78; Ni 1.77 0.00 -1.78; Ni 1.77 0.00 1.78; Si -1.87 1.87 0.00; Si 1.87 -1.87 0.00; Si -1.87 -1.87 0.00; Si 1.87 1.87 0.00; Ni 0.00 3.44 0.00; Ni -3.44 0.00 0.00; Ni 0.00 -3.44 0.00; Ni 3.44 0.00 0.00; Ni 0.00 0.00 3.47; Ni 0.00 0.00 -3.47"}}, "on the Si site": {"solution energy, eV": {"against pure Si": {"r²SCAN": 2.75, "PBEsol": 2.94, "RPBE": 2.61, "optB86b-vdW": 2.6}, "Ni-rich": {"r²SCAN": 1.01, "PBEsol": 0.82, "RPBE": 0.91, "optB86b-vdW": 0.8}, "Si-rich": {"r²SCAN": 2.75, "PBEsol": 2.94, "RPBE": 2.61, "optB86b-vdW": 2.6}}, "agreement": "r²SCAN, PBEsol, RPBE and optB86b-vdW put its value against pure Si from 2.60 to 2.94 eV, a spread of 12% of r²SCAN's value.", "in r²SCAN": {"guest's nearest atoms' distances, Å": {"Ni": [2.55, 2.55, 2.55, 2.55, 2.55, 2.55, 2.55, 2.55, 2.55, 2.55, 2.55, 2.55]}, "guest's Bader charge, e": 0.26, "guest's Bader volume, Å³": 13.1, "guest's moment, μB": -0.02, "relaxation volume, Å³": 8.5, "those distances in the perfect crystal, Å": {"Ni": [2.45, 2.45, 2.45, 2.45, 2.45, 2.45, 2.45, 2.45, 2.45, 2.45, 2.45, 2.45]}, "guest's distance from the site, Å": 0.0, "largest move of a host atom, Å": 0.1, "strain energy of the fixed cell, eV": 0.05, "atoms around the guest (x y z from it, Å)": "Ni -1.80 0.00 1.80; Ni -1.80 -1.80 0.00; Ni 0.00 -1.80 -1.80; Ni 0.00 -1.80 1.80; Ni -1.80 1.80 0.00; Ni -1.80 0.00 -1.80; Ni 1.80 -1.80 0.00; Ni 1.80 0.00 1.80; Ni 1.80 0.00 -1.80; Ni 0.00 1.80 1.80; Ni 0.00 1.80 -1.80; Ni 1.80 1.80 0.00; Si -3.44 0.00 0.00; Si 0.00 -3.44 0.00; Si 0.00 3.44 0.00; Si 0.00 0.00 -3.44; Si 0.00 0.00 3.44; Si 3.44 0.00 0.00"}}, "added, as an interstitial": {"solution energy, eV": {"r²SCAN": 5.4, "PBEsol": 5.21, "RPBE": 4.75, "optB86b-vdW": 4.81}, "agreement": "r²SCAN, PBEsol, RPBE and optB86b-vdW put it from 4.75 to 5.40 eV, a spread of 12% of r²SCAN's value.", "in r²SCAN": {"form": "The guest is on a site of Ni, 0.09 Å from its centre. Empty or shared site: Ni (2.4 Å from the guest). An atom of Ni (2.6 Å from the guest) lies off the sites, 2.05 Å from an atom of Ni. An atom of Ni (2.6 Å from the guest) lies off the sites, 2.05 Å from an atom of Ni.", "guest's nearest atoms' distances, Å": {"Ni": [2.55, 2.55, 2.55, 2.55, 2.56, 2.56, 2.56, 2.58, 2.58], "Si": [2.68, 2.68, 2.69, 2.69]}, "guest's Bader charge, e": 0.29, "guest's Bader volume, Å³": 13.0, "guest's moment, μB": -0.01, "relaxation volume, Å³": 27.7, "atoms around the guest (x y z from it, Å)": "Ni 1.87 0.00 -1.73; Ni -1.72 0.00 1.88; Ni 1.84 -1.77 0.03; Ni 1.84 1.77 0.03; Ni -1.71 -1.86 0.37; Ni -1.71 1.87 0.37; Ni 1.82 0.00 1.80; Ni -1.66 1.03 -1.69; Ni -1.66 -1.03 -1.69; Si 0.07 -1.86 1.92; Si 0.07 1.86 1.92; Si 0.29 -1.96 -1.82; Si 0.29 1.96 -1.82; Ni -3.34 0.00 -0.01; Ni 0.03 0.00 -3.36; Ni 0.08 -3.47 0.06; Ni 0.08 3.47 0.06; Ni 0.07 0.00 3.49", "strain energy of the fixed cell, eV": 0.51}}}, "compared": {"Ni-rich": {"lowest of these sites": {"r²SCAN": "Si site", "PBEsol": "Si site", "RPBE": "Si site", "optB86b-vdW": "Si site"}, "each route's highest saddle over the guest on its lowest site, eV": {"as an interstitial": {"r²SCAN": 6.42, "PBEsol": 6.36, "RPBE": 5.59, "optB86b-vdW": 5.87}, "by Ni vacancies": {"r²SCAN": 3.56, "PBEsol": 3.74, "RPBE": 3.22, "optB86b-vdW": 3.44}}, "lowest of these routes": {"r²SCAN": "by Ni vacancies", "PBEsol": "by Ni vacancies", "RPBE": "by Ni vacancies", "optB86b-vdW": "by Ni vacancies"}}, "Si-rich": {"lowest of these sites": {"r²SCAN": "Ni site", "PBEsol": "Ni site", "RPBE": "Ni site", "optB86b-vdW": "Ni site"}, "each route's highest saddle over the guest on its lowest site, eV": {"as an interstitial": {"r²SCAN": 5.83, "PBEsol": 5.85, "RPBE": 5.03, "optB86b-vdW": 5.31}, "by Ni vacancies": {"r²SCAN": 1.82, "PBEsol": 1.81, "RPBE": 1.53, "optB86b-vdW": 1.67}}, "lowest of these routes": {"r²SCAN": "by Ni vacancies", "PBEsol": "by Ni vacancies", "RPBE": "by Ni vacancies", "optB86b-vdW": "by Ni vacancies"}}}, "notes_on_the_results": {"doubts": ["The route by Ni vacancies has doubts, which its own record lists."]}, "run_times": ["r²SCAN relaxation of the perfect supercell, in our DFT code (108 atoms): 38 s on 16 vCPUs (AMD EPYC).", "r²SCAN single points at the full cutoff, on the fine mesh with a search for lower electronic states, and on the coarse mesh, in our DFT code, 5 runs (108 to 109 atoms): 47 to 85 s each on one H100.", "single points in PBEsol, RPBE, optB86b-vdW, in our DFT code, 4 runs (108 to 109 atoms): 11 to 51 s each on one H100.", "relaxations of a reference crystal or molecule in each functional, in our DFT code, 8 runs (1 to 8 atoms): 6 to 20 s each on 8 vCPUs (AMD EPYC).", "a search for single sites' forms with the learned potential PET-MAD-S 1.6, which only proposes structures, 2 runs (108 atoms): 57 to 91 s each on 4 vCPUs (Intel Xeon).", "r²SCAN relaxations of one site, in our DFT code, 2 runs (108 atoms): 51 to 77 s each on 8 vCPUs (AMD EPYC 9755).", "a search for forms and paths with the learned potential PET-MAD-S 1.6, which only proposes structures (109 atoms): 6,004 s on 8 vCPUs (Intel Xeon).", "a stretch of the search for the lowest path, which is many r²SCAN relaxations and elastic bands, in our DFT code (109 atoms): 327 s on one H100."]}